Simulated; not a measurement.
{"formula": "CaMnFeP2", "space_group": "I-4m2", "property": "electric field gradients and quadrupole couplings", "method": {"name": "r²SCAN", "program": "dft", "known_error": "In our tests on 74 crystals, none a known magnet or with a U, 83 quadrupole couplings lay typically 10% from the measured ones, but small ones can be far off, and in four salts with nearly degenerate d orbitals Fe's Mössbauer splittings were mostly 1.6 to 3 times too large."}, "notes": ["The gradients are for atoms at rest. Vzz is the tensor's principal value of largest size. A coupling is the size of eQVzz/h, for the isotope's tabulated quadrupole moment Q (Stone, IAEA, INDC(NDS)-0833, 2021).", "The gradients are those of the magnetic state, whose order, uneven filling of the orbitals or slight distortion can give a site a gradient or an asymmetry that the structure's symmetry forbids. Where it makes a site's atoms differ, the largest is given. An NQR line leaves out the hyperfine field of that order, which would split it.", "The remaining notes are on the crystal's structure and ground state.", "r²SCAN puts the magnetic metals Cr, Fe and Co too low in energy beside many of their compounds, so one that has been made can seem unstable, most of all where that element is among its competing phases.", "r²SCAN can give a metal moments that are too large, or that the real one lacks, and can choose the wrong order."], "caution": "Some of these results are doubtful; see the notes after them.", "values": {"sites": {"Ca": {"Vzz_1e21_V_per_m2": -0.67, "asymmetry": 0.0, "isotope": "43Ca", "quadrupole_coupling_size_MHz": 0.663, "highest_NQR_line_MHz": 0.142}, "Mn": {"Vzz_1e21_V_per_m2": 3.21, "asymmetry": 0.0, "Vzz_axis": "along c", "isotope": "55Mn", "quadrupole_coupling_size_MHz": 25.6, "highest_NQR_line_MHz": 7.69}, "Fe": {"Vzz_1e21_V_per_m2": 3.52, "asymmetry": 0.0}, "P": {"Vzz_1e21_V_per_m2": 1.83, "asymmetry": 0.71}}}, "structure": {"cell": {"a": 3.873, "c": 11.173}, "sites": [["Ca", "2a", 0, 0, 0], ["Mn", "2c", 0, 0.5, 0.25], ["Fe", "2d", 0, 0.5, 0.75], ["P", "4e", 0, 0, 0.3636]], "relaxed_in": "r²SCAN", "starting_structure": "a calculated one from the Open Quantum Materials Database"}, "ground_state": {"method": "r²SCAN", "program": "dft", "energy_above_hull_meV_per_atom": 84, "magnetic_order": "ferrimagnetic", "kind_of_order_is_decided_in_this_method": false}, "notes_on_the_results": {"notes": ["By Löwdin's projections, Mn's d orbitals hold 5.74 electrons, and dxy + dx²−y² − (dxz + dyz)/2 − dz² is +0.03, with z along the axis of Vzz. These counts move charge from anions to cations, so they compare only between sites with like neighbours, and to about 0.03 electron. A positive imbalance makes Vzz more positive, but uneven p orbitals, which aren't counted, often outweigh it.", "At Ca, Fe and P, a coarser mesh of k-points may change the gradient by up to a quarter, or by 0.04 × 10²¹ V/m² where it is small.", "The remaining notes are on the crystal's structure and ground state.", "The magnetic order is undecided, since the lowest states are too close to rank with confidence."]}, "run_times": {"this_property": ["r²SCAN single point with electric field gradients (5 atoms, 4,500 k-points, spin-polarised): 57 s on 16 vCPUs (AMD EPYC).", "r²SCAN single point with electric field gradients (5 atoms, 2,304 k-points, spin-polarised): 1.8 min on 4 vCPUs (AMD EPYC).", "r²SCAN single point (5 atoms, 1,176 k-points, spin-polarised): 67 s on 4 vCPUs (AMD EPYC).", "Together these used 27 vCPU-minutes."]}}